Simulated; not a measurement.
{"formula": "PbTi3O7", "space_group": "P2_1/m", "property": "point defect", "of": {"defect": "Pb vacancy"}, "method": {"name": "r²SCAN supercell at one k-point, searched from several starting structures in PBEsol, corrected for its size, and set against HSE06's band edges", "program": "VASP 6.6.1, with our DFT code for the band edges and the permittivity, and pydefect 0.10.1 for the correction", "known_error": "This sort of defect wasn't checked systematically, but donors' levels deeper than 0.1 eV were 0.4 eV from measured ones on average, and anion vacancies' 0.6 eV, and localised holes were up to 0.8 eV too deep; formation energies were 0.5 eV off for Schottky and Frenkel pairs, nearly all in halides, and a like calculation of neutral oxygen vacancies was 0.8 eV off."}, "notes": ["Charges from +4 to −2 were calculated, in a supercell of 88 atoms whose images lie 10.1 Å apart. There, at one mean-value k-point, away from Γ, VASP relaxed 37 defect structures with PBEsol, and then, with r²SCAN, the best at each charge that the defect held. A relaxation stops, often at its first step in the second functional, once it is predicted to gain under 4 meV more in the first or 8 meV in the second, and that gain is counted. One that runs out of steps may have up to 50 meV left. The size correction (after Kumagai and Oba) uses a static permittivity of 32 to 65 by axis.", "At a charge of 0 or above, the vacancy's holes can bond the anions around it in many ways. So further starting structures brought those anions together, or moved one towards the empty site. The most promising new structures, if any, were also relaxed in r²SCAN, and count where it finds them clearly lower. A still lower one isn't ruled out.", "Each charge's spin was chosen at a k-point that splits degenerate levels, and in PBEsol unless another came close there, so a higher one may be the true one. Only the nearest neighbours are listed, so longer bonds may be left out. In such a compound of Pb and Ti, HSE06's gap may be too wide as well as too narrow, and the levels' depths err with it. The edges' error also passes into the formation energies of charged states, and of those with a shallow or localised carrier.", "The remaining notes are on the crystal's structure and ground state.", "The gap in r²SCAN is typically 20 to 30% too narrow, by our tests."], "values": {"host_band_gap_eV": 3.31, "stable_charges": null, "transition_levels": [{"charges": "0/-1", "above_valence_band_eV": null, "below_conduction_band_eV": null}, {"charges": "-1/-2", "above_valence_band_eV": null, "below_conduction_band_eV": null}], "formation_energy_with_fermi_level_at_valence_band_top_eV": {"+3": 1.89, "+2": 1.91, "0": null, "-1": null, "-2": 4.17}, "formation_energy_with_fermi_level_in_mid_gap_eV": 0.85, "growth_for_these_energies": {"favours_the_defect": "most", "chemical_potentials_from_elements_at_0_K_eV": {"Pb": -1.73}, "in_equilibrium_with": ["O₂ gas at 1000 K and 1 bar", "solid TiO₂ from the Materials Project"]}, "opposite_growth": {"chemical_potentials_from_elements_at_0_K_eV": {"Pb": 0.0}, "in_equilibrium_with": ["elemental Pb"], "adds_to_formation_energy_eV": 1.73}, "unpaired_electrons": {"-1": 1, "-2": 0}}, "structure": {"cell": {"a": 6.608, "b": 3.805, "c": 10.756, "beta": 98.2}, "sites": [["Pb", "2e", 0.0043, 0.25, 0.1503], ["Ti", "2e", 0.2537, 0.25, 0.6553], ["Ti", "2e", 0.5516, 0.25, 0.8986], ["Ti", "2e", 0.6942, 0.25, 0.5653], ["O", "2e", 0.2505, 0.25, 0.8237], ["O", "2e", 0.3556, 0.25, 0.4788], ["O", "2e", 0.4739, 0.25, 0.0732], ["O", "2e", 0.566, 0.25, 0.7143], ["O", "2e", 0.7444, 0.25, 0.383], ["O", "2e", 0.8324, 0.25, 0.9443], ["O", "2e", 0.9552, 0.25, 0.6291]], "relaxed_in": "r²SCAN", "starting_structure": "a calculated one from the Materials Project"}, "ground_state": {"method": "r²SCAN", "program": "our DFT code", "energy_above_hull_meV_per_atom": 0, "magnetic_order": "none"}, "notes_on_the_results": {"notes": ["Aligned by the mean electrostatic potential, HSE06's valence-band top lies 0.42 eV below r²SCAN's, and its conduction-band bottom 0.55 eV above r²SCAN's, whose gap is 2.35 eV with the supercell's settings. These values leave out spin–orbit coupling, which hardly changes the ground state's gap. Unless it is said below, a deep level stays put while those edges move, so its depth changes by that edge's shift.", "The level (0/−1) isn't given: a further hole may well be held like the one before it, but this method can't show how deeply.", "At a charge of −2, its 5 nearest O (at first 2.34 to 2.58 Å away) move about 0.1 Å outwards. At a charge of +2, with two unpaired electrons and 95% of the atoms' spin on two O, one O atom nearby moves 1.3 Å towards the site, and then has 1 O at 1.22 Å, while one other O atom moves 1.2 Å towards the site. At a charge of +3, with one unpaired electron and 90% of the atoms' spin on three O, one O atom nearby moves 2.3 Å, into the empty site, and then has 2 O at 1.36 Å. At a charge of −1 the defect has the localised hole. 29% of its orbital is on one Pb, with 40% in all on four O nearby. The Pb's 4 bonds to O, of 2.27 to 2.57 Å, shorten by 0.12 Å. The Pb moves 0.19 Å relative to those neighbours.", "The following capture's numbers are only for information, and aren't settled, since the energy of one of its two charges isn't. At a charge of +2 the defect can capture an electron from the conduction-band bottom, which frees 2.44 eV. The atoms then move, by 12.2 amu^½ Å in mass-weighted distance, and give 1.73 eV to phonons, so the emission peaks at 0.71 eV. Of that relaxation, 0.24 eV is the correction for the cell's size, mostly for the ions' polarisation beyond it. The motion and its forces are only those within the cell. By the forces that set off that motion, the phonons' mean energy is 50 meV, and so the Huang–Rhys factor is 34. That makes the band 0.69 eV wide at half its height in the cold, and 0.80 eV at 300 K. The two states' parabolas cross 0.07 eV up, which is the classical barrier to capture without light. Any error in HSE06's gap passes into these energies. This capture is at the level (+2/+1), 0.87 eV above the valence-band top and 2.44 eV below the conduction-band bottom. That isn't among the levels above, since the state at a charge of +1 misses being stable by 0.32 eV where it comes nearest. In that state, with one unpaired electron and 92% of the atoms' spin on two O, one O atom nearby moves 1.8 Å towards the site, and then has 1 O at 1.35 Å.", "These further numbers aren't settled. States at a charge of +4 and 0 aren't counted, since this method can't put a further, loosely held hole on the same footing as the trapped first one. If they are counted, then by r²SCAN's own states, at +4, +3, +2, +1, 0, −1 and −2, without the trapped one, (+4/+2) lies 0.19 eV above the valence-band top, (+2/0) lies 0.40 eV above the valence-band top, (0/−2) lies 0.73 eV above the valence-band top and the metastable (0/−1) lies 1.29 eV above the valence-band top. A carrier in a wide orbital is counted from its band edge there, and moves with it from r²SCAN to HSE06. The energy of so spread a hole depends on the cell. At its one k-point, the perfect crystal's highest filled level lies 0.11 eV below the valence-band top.", "The charge −1 may not be stable, since r²SCAN's own state with two holes binds each more deeply, so its energy and levels aren't settled. Whether a charge more positive than 0 is stable isn't known, since that turns on an energy that this method can't give.", "These numbers aren't settled, and are only for information. The charges that came out stable are +3, +2, −1 and −2. With the Fermi level at the valence-band top, the formation energy came out at 2.78 eV at a charge of +1, 3.55 eV or less at 0 and 3.56 eV at −1. A bound isn't a run's energy, but that of the next charge with a weakly bound carrier added. A localised carrier's energy is from an orbital of the distorted cell without it, and moves with its band edge from r²SCAN to HSE06. Counted from the valence-band top, the runs put the level (+3/+2) at 0.02 eV, the level (+2/−1) at 0.55 eV and the level (−1/−2) at 0.61 eV.", "O₂ is taken as no richer than at 1000 K and 1 bar, and all else is at 0 K. With the Fermi level less than 1.23 eV below the conduction-band bottom its energy is below zero, so it would form until it had pushed the Fermi level back."]}, "run_times": {"this_property": ["Our DFT code, r²SCAN single point (22 atoms, 36 k-points): 9 s on 4 vCPUs (AMD EPYC).", "Our DFT code, HSE06 single point with band energies (22 atoms, 36 k-points, bands at 5 k-points): 2.2 min on 16 vCPUs (AMD EPYC).", "Our DFT code, r²SCAN single point with band energies (22 atoms, 80 k-points, bands at 4 k-points): 13 s on 4 vCPUs (AMD EPYC).", "Our DFT code, r²SCAN DFPT Γ-point phonons, permittivity and Born charges with their ground state (22 atoms, 60 k-points, further k-points of its own for the field's response): 64 s on 16 vCPUs (AMD EPYC).", "pydefect, finite-size charge corrections, 48 runs: 2 to 7 s each on 4 vCPUs (AMD EPYC), summing to 2.4 min.", "Its runs, timed or not, include those on the perfect crystal, and any on an element, but not those behind its hull of competing phases."]}}